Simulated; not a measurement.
{"formula": "RbNaO", "space_group": "P4/nmm", "property": "relaxed structure and formation energy", "method": {"name": "r²SCAN", "program": "dft", "known_error": "On oxides and halides in our tests, it missed measured formation enthalpies by 0.07 eV per atom and volumes by 1% on average. Its competing phases and elements may have used one too. Put on one zero, their energies agreed within 0.13 meV per atom in nine of ten, but about one magnetic run in fifty ended in another state."}, "notes": ["A learned potential took the relaxation's first steps, and DFT finished it. No distortion of lower symmetry was looked for, except any that an order of spins or orbitals brings, so the crystal may be unstable against one.", "The hull is built from a list of measured and predicted phases of these elements, in the same method. Most of those were relaxed by a learned potential and then loosely by DFT, which in a few left the potential's cell as it was.", "The formation energy is relative to bcc Rb, bcc Na and O₂ molecules.", "The gap in r²SCAN is typically 20 to 30% too narrow, by our tests."], "caution": "Some of these results are doubtful; see the notes after them.", "structure": {"origin_choice": 2, "cell": {"a": 4.05, "c": 6.498}, "sites": [["Rb", "2c", 0.25, 0.25, 0.357], ["Na", "2a", 0.75, 0.25, 0], ["O", "2c", 0.25, 0.25, 0.8063]], "relaxed_in": "r²SCAN", "before_relaxation": {"source": "a calculated one from the Materials Project", "space_group": "P4/nmm", "origin_choice": 2, "cell": {"a": 4.05, "c": 6.494}, "sites": [["Rb", "2c", 0.25, 0.25, 0.3569], ["Na", "2a", 0.75, 0.25, 0], ["O", "2c", 0.25, 0.25, 0.8065]]}}, "values": {"formation_energy_eV_per_atom": -1.214, "energy_above_hull_meV_per_atom": 0, "cohesive_energy_eV_per_atom": 2.77, "band_gap_eV": 2.92, "gap_is_direct": false, "least_direct_gap_eV": 3.03, "density_g_per_cm3": 3.88, "volume_Å3_per_atom": 17.77, "magnetic_order": "none", "dimensions_of_bonding": 3, "is_polar": false, "nearest_neighbours_Å": {"Na–O": 2.38, "Rb–O": 2.92}, "neighbours": {"Rb": "5 O (1 at 2.92 and 4 at 3.05 Å) [RbO₅ square pyramid; 1 more O at 3.58 Å]", "Na": "4 O at 2.38 Å [NaO₄ tetrahedron, angles 106 to 116°]", "O": "4 Na at 2.38 Å and 5 Rb (1 at 2.92 and 4 at 3.05 Å)"}, "shortest_distances_of_other_pairs_Å": {"Na–Na": 2.86, "Rb–Na": 3.08, "Rb–Rb": 3.41}, "lowest_mixture_of_other_formulas": [{"formula": "Na2O", "space_group": "Fm-3m", "share_of_atoms": 0.5, "formation_energy_eV_per_atom": -1.356, "structure_is_from": "the Materials Project"}, {"formula": "Rb2O", "space_group": "Fm-3m", "share_of_atoms": 0.5, "formation_energy_eV_per_atom": -1.059, "structure_is_from": "the Materials Project"}], "energy_above_that_mixture_meV_per_atom": -6}, "notes_on_the_results": {"notes": ["Through its 4 O, Na shares edges with 4 Na, and corners with 4 Na (Na–O–Na 116°). That count leaves out Rb.", "Learned potentials relaxed some other structures of this formula and put them higher, and DFT didn't calculate them, so one may still be lower. The nearest is in space group Pnma, and is estimated to lie about 55 meV per atom higher.", "The relaxed crystal is itself among the listed phases, one from the Materials Project, and the Materials Project or the COD lists a sample in its space group.", "No moments survive from a start with parallel spins.", "The band gap is indirect, from Z to Γ. The least direct gap lies at Γ."]}, "run_times": {"relaxation_and_ground_state": ["r²SCAN single point, 2 runs (6 atoms): 7 s (384 k-points) and 8 s (96 k-points, spin-polarised) on 4 vCPUs (AMD EPYC).", "r²SCAN relaxation (6 atoms, 96 k-points, 10 steps): 10 s on 4 vCPUs (AMD EPYC).", "r²SCAN single point with band energies, 2 runs (6 atoms, 96 k-points): 5 s (bands at 12 k-points) and 7 s (bands at 79 k-points) on 4 vCPUs (AMD EPYC).", "Together these used 2.5 vCPU-minutes."]}}